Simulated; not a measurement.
{"material": "amorphous SiO₂/largely crystalline HfO₂ with an oxide layer of 75% Ti and 25% Be", "family": "dipole layers between amorphous silica and largely crystalline hafnia", "design": {"dopant": "Ti", "codopant": "Be", "share": 25}, "added_cations_1e14_per_cm2": {"Be": 1.81, "Ti": 5.44}, "method": "Learned potentials made this structure. NEP89 quenched the two films, and PET-MAD relaxed them, and then, with every mass set to 25 u, melted the middle of the stack at 5000 K, held it at 3200 K for 4.5 ps, cooled it to 1400 K in 9 ps and then to 100 K, and relaxed it. r²SCAN at 500 eV (PAW, Γ point, dipole correction) then relaxed it for up to 12 steps, towards 0.12 eV/Å. Atoms tagged 0 stayed where the potentials put them, and those tagged 2 moved as one body. The undoped stacks' and crystalline oxides' values were calculated beforehand in the DFT code, with the same PAW files. A threshold shift is the vacuum step of a blank, which is the same stack with a layer of HfO₂, less this stack's.", "check_against_measurements": "This method missed its check: for six elements, differences between mean shifts were 0.32 V off, where 0.25 was allowed and predicting no change gives 0.44. That supports a large change's direction, and not its size. The other quantities are unchecked. No measured shift was compared for Be. Measured with Ti alone, in other stacks: about +0.25 V for 1 nm of its oxide (Maeng et al., Applied Physics Letters 96, 082905, 2010).", "limits": "There is no silicon channel, gate metal or fixed charge, and the layer was put at the interface by hand. The potentials have no explicit long-range electrostatics. PET-MAD's energies favour large dipoles more than r²SCAN's do, so it probably exaggerates differences between layers. The slab's free faces can set its gap. The melt's height is fixed by an assumed volume for each oxide, which the added thickness mostly repeats.", "note": "This is one small glass. Its step scatters from glass to glass by 0.6 to 1.2 V, depending on the layer, so only the mean of many is a prediction. A state's shares are as the DFT code divides it among the atoms, and another division would give other shares.", "zero_of_the_shifts": "The blank only adds HfO₂ to HfO₂, which should shift nothing, yet its vacuum step lies 0.26 ± 0.05 V from that of the stack with no layer, for an unknown cause. So the zero of these shifts is unsure by about that much, and those from the blank were mostly more negative than the measured ones. This layer's mean shift is negative from the blank and positive from the stack with no layer, so the calculation doesn't show which way it moves a threshold.", "threshold_shift_of_all_cells_V": {"mean": -0.066, "standard_error": 0.066, "cells": 126, "mean_from_the_stack_with_no_layer": 0.199}, "r2SCAN": {"vacuum_step_hafnia_less_silica_eV": -1.09, "slab_gap_eV": 3.271, "highest_filled_state_shares": {"O": 0.94, "Si": 0.02, "Hf": 0.01, "Ti": 0.02, "Be": 0.01}, "lowest_empty_state_shares": {"O": 0.19, "Si": 0.0, "Hf": 0.03, "Ti": 0.78, "Be": 0.0}, "threshold_shift_V": -0.532, "largest_force_left_eV_per_angstrom": 0.759, "dopants": {"Be": {"effective_coordination_number": 3.33, "oxygen_bond_angstrom": 1.626, "share_of_its_oxygens_on_Si": 0.71, "share_of_its_oxygens_on_Hf": 0.0}, "Ti": {"effective_coordination_number": 4.54, "oxygen_bond_angstrom": 1.887, "share_of_its_oxygens_on_Si": 0.48, "share_of_its_oxygens_on_Hf": 0.44}}, "Si_O_Si_bridges": 41, "oxygens_on_one_Si": 15, "O_O_bonds": 0}, "structure_from_the_learned_potentials": {"cell_angstrom": [10.5, 10.5, 28.0], "elements": "O Si O Si O O O Si Si Si Si O O O O O O O Si O O O O O O O O Si Si O O O Si Si Si Si O O O O O Si O Si Si O O Si O O O Si Si Si O O Si O O O O O O O O O O Si Si O O Si O O O O Hf O Hf O Hf O O O O O O O Hf O O O O Hf O Hf Hf Hf Hf Hf O O O O O O O O Hf Hf O O O O O O O O Hf Hf O O Hf O Hf O O Hf O Hf O Hf O O Hf O Hf O Hf Hf O Hf O O Ti Ti O Ti Be O O O O O O O O Ti O O Ti O Be O Ti O", "tags": "1110001101110111100011001101110100101100111100011110000000010000010000011221121111111212211212212211222212111121112221121222222221121121221211221111111111111111111111", "positions_angstrom": [[6.374, 0.376, 12.038], [3.894, 2.388, 12.652], [6.9, 2.228, 10.004], [8.991, 2.382, 6.155], [5.299, 9.043, 7.054], [9.316, 6.219, 5.069], [1.679, 9.831, 12.938], [9.476, 10.143, 10.489], [4.609, 7.704, 7.637], [1.752, 3.355, 10.878], [6.632, 1.921, 11.577], [2.278, 9.994, 10.245], [9.418, 9.768, 7.416], [10.184, 0.538, 11.656], [6.889, 5.686, 9.46], [3.707, 8.718, 12.238], [4.307, 5.153, 9.379], [3.86, 3.095, 7.942], [1.38, 1.75, 6.514], [6.755, 5.609, 5.062], [2.756, 3.475, 12.156], [4.875, 7.629, 9.218], [10.026, 8.776, 5.068], [5.055, 3.831, 5.803], [5.365, 2.813, 12.051], [8.958, 0.794, 9.468], [8.08, 2.36, 7.509], [10.482, 7.1, 13.5], [8.217, 1.893, 14.078], [8.422, 5.004, 12.316], [10.437, 7.407, 7.267], [6.816, 6.248, 15.278], [5.292, 5.45, 5.735], [2.692, 6.386, 6.086], [2.553, 0.773, 9.236], [8.342, 5.941, 8.695], [0.143, 6.274, 12.063], [9.46, 5.419, 9.783], [0.071, 2.704, 6.427], [8.96, 0.892, 5.45], [1.934, 4.307, 9.584], [2.822, 10.023, 11.774], [2.173, 1.902, 10.353], [9.745, 5.104, 11.37], [9.948, 10.167, 5.918], [8.339, 5.241, 7.254], [8.464, 3.611, 5.236], [7.648, 1.435, 8.784], [8.31, 3.504, 14.662], [8.255, 9.281, 11.118], [3.919, 2.25, 14.249], [4.161, 2.634, 6.42], [5.199, 0.071, 7.569], [8.218, 5.172, 5.635], [0.951, 0.298, 5.916], [2.693, 2.35, 5.748], [10.4, 7.28, 5.636], [2.547, 5.174, 7.179], [3.906, 0.121, 8.547], [10.267, 8.977, 9.636], [8.208, 7.57, 8.536], [5.4, 6.366, 7.102], [3.919, 6.022, 5.052], [6.625, 0.3, 8.277], [1.715, 1.569, 8.077], [3.657, 0.865, 12.096], [4.995, 1.237, 6.443], [9.597, 8.398, 8.266], [3.162, 4.442, 8.507], [3.12, 7.67, 6.98], [1.366, 6.71, 5.234], [5.411, 6.227, 9.947], [2.484, 1.072, 17.214], [1.816, 9.754, 22.944], [1.817, 6.257, 22.948], [8.042, 2.8, 19.229], [3.95, 4.491, 18.785], [1.814, 2.754, 22.944], [6.633, 6.091, 17.559], [2.816, 6.269, 19.049], [3.865, 0.992, 18.781], [9.604, 6.12, 14.484], [4.274, 7.271, 14.133], [5.361, 6.271, 19.213], [1.424, 7.336, 14.188], [4.221, 4.507, 20.935], [8.151, 9.809, 19.053], [9.471, 4.512, 20.933], [2.967, 8.005, 22.52], [5.349, 9.7, 19.084], [7.585, 8.021, 17.406], [9.474, 8.004, 20.935], [0.629, 9.949, 15.378], [2.963, 1.005, 22.517], [6.742, 1.007, 21.131], [1.316, 6.253, 17.642], [0.381, 9.755, 21.415], [5.632, 6.256, 21.419], [1.257, 9.772, 17.433], [9.161, 8.003, 18.805], [9.468, 1.011, 20.932], [1.496, 4.507, 21.13], [9.507, 9.759, 22.883], [9.505, 2.759, 22.884], [7.779, 4.329, 17.339], [9.509, 6.256, 22.89], [0.14, 9.786, 19.195], [10.5, 1.161, 17.335], [9.214, 1.06, 18.838], [9.233, 4.502, 18.822], [6.746, 4.508, 21.129], [3.608, 9.801, 15.014], [9.97, 1.799, 13.829], [5.091, 7.537, 16.952], [4.217, 1.006, 20.934], [7.068, 6.256, 22.947], [4.258, 9.757, 22.892], [8.105, 6.206, 19.008], [4.958, 0.858, 15.231], [8.213, 1.007, 22.516], [0.065, 4.509, 17.308], [4.258, 6.254, 22.888], [8.217, 8.006, 22.519], [1.501, 8.006, 21.128], [2.964, 4.504, 22.518], [7.065, 2.758, 22.946], [6.748, 8.005, 21.13], [5.628, 2.758, 21.418], [7.067, 9.755, 22.945], [6.709, 9.859, 17.6], [2.837, 9.73, 18.91], [5.629, 9.755, 21.419], [0.117, 2.797, 19.3], [0.126, 6.236, 19.289], [0.378, 2.757, 21.415], [2.444, 7.973, 17.181], [8.215, 4.507, 22.518], [1.492, 1.006, 21.128], [1.341, 2.781, 17.663], [0.38, 6.257, 21.419], [7.649, 1.189, 17.418], [3.91, 7.957, 18.673], [4.223, 8.012, 20.937], [4.255, 2.756, 22.887], [10.435, 10.283, 13.832], [2.84, 8.528, 14.035], [5.3, 6.504, 11.505], [8.112, 5.182, 14.163], [4.964, 7.594, 12.501], [2.523, 4.504, 17.275], [8.079, 2.242, 12.368], [5.385, 4.336, 17.394], [6.671, 1.692, 14.653], [0.138, 3.588, 11.402], [5.188, 1.187, 17.189], [5.395, 2.688, 19.286], [8.398, 0.11, 13.973], [5.712, 7.787, 15.147], [6.343, 8.261, 13.256], [9.707, 8.531, 13.326], [6.702, 2.837, 17.896], [10.479, 7.928, 17.327], [9.777, 1.973, 12.231], [6.162, 9.603, 15.607], [7.477, 9.558, 12.712], [2.822, 2.744, 19.098]]}, "structure_after_r2SCAN": {"cell_angstrom": [10.5, 10.5, 28.0], "elements": "O Si O Si O O O Si Si Si Si O O O O O O O Si O O O O O O O O Si Si O O O Si Si Si Si O O O O O Si O Si Si O O Si O O O Si Si Si O O Si O O O O O O O O O O Si Si O O Si O O O O Hf O Hf O Hf O O O O O O O Hf O O O O Hf O Hf Hf Hf Hf Hf O O O O O O O O Hf Hf O O O O O O O O Hf Hf O O Hf O Hf O O Hf O Hf O Hf O O Hf O Hf O Hf Hf O Hf O O Ti Ti O Ti Be O O O O O O O O Ti O O Ti O Be O Ti O", "tags": "1110001101110111100011001101110100101100111100011110000000010000010000011221121111111212211212212211222212111121112221121222222221121121221211221111111111111111111111", "positions_angstrom": [[6.283, 0.363, 11.539], [3.926, 2.37, 12.588], [6.915, 2.384, 9.867], [8.991, 2.382, 6.155], [5.299, 9.043, 7.054], [9.316, 6.219, 5.069], [1.741, 9.594, 12.781], [9.508, 10.106, 10.469], [4.609, 7.704, 7.637], [1.783, 3.319, 10.846], [6.622, 1.941, 11.399], [2.293, 9.958, 10.192], [9.418, 9.768, 7.416], [10.328, 0.46, 11.572], [6.898, 5.663, 9.431], [3.808, 8.642, 12.127], [4.314, 5.139, 9.356], [3.86, 3.095, 7.942], [1.38, 1.75, 6.514], [6.755, 5.609, 5.062], [2.773, 3.456, 12.124], [4.89, 7.611, 9.215], [10.026, 8.776, 5.068], [5.055, 3.831, 5.803], [5.37, 2.811, 11.939], [8.903, 0.767, 9.509], [8.08, 2.36, 7.509], [10.7, 6.838, 13.496], [8.212, 1.678, 13.906], [8.531, 4.867, 12.267], [10.437, 7.407, 7.267], [7.13, 6.205, 14.984], [5.292, 5.45, 5.735], [2.692, 6.386, 6.086], [2.557, 0.754, 9.214], [8.342, 5.941, 8.695], [0.32, 6.092, 12.01], [9.485, 5.401, 9.752], [0.071, 2.704, 6.427], [8.96, 0.892, 5.45], [1.933, 4.293, 9.572], [2.903, 9.938, 11.692], [2.236, 1.878, 10.333], [9.833, 5.009, 11.304], [9.948, 10.167, 5.918], [8.339, 5.241, 7.254], [8.464, 3.611, 5.236], [7.642, 1.445, 8.765], [8.16, 3.227, 14.579], [8.349, 9.23, 11.182], [3.97, 2.296, 14.179], [4.161, 2.634, 6.42], [5.199, 0.071, 7.569], [8.218, 5.172, 5.635], [0.951, 0.298, 5.916], [2.693, 2.35, 5.748], [10.4, 7.28, 5.636], [2.547, 5.174, 7.179], [3.906, 0.121, 8.547], [10.296, 8.955, 9.612], [8.208, 7.57, 8.536], [5.4, 6.366, 7.102], [3.919, 6.022, 5.052], [6.625, 0.3, 8.277], [1.715, 1.569, 8.077], [3.649, 0.815, 12.112], [4.995, 1.237, 6.443], [9.597, 8.398, 8.266], [3.162, 4.442, 8.507], [3.12, 7.67, 6.98], [1.366, 6.71, 5.234], [5.424, 6.192, 9.919], [3.376, 1.209, 16.656], [2.408, 9.751, 22.546], [2.409, 6.253, 22.55], [8.646, 2.791, 18.782], [4.57, 4.515, 18.405], [2.407, 2.751, 22.546], [7.21, 6.109, 17.235], [3.384, 6.278, 18.68], [4.522, 1.034, 18.427], [9.858, 5.777, 14.428], [4.401, 7.196, 14.032], [5.953, 6.23, 18.887], [1.642, 7.045, 14.21], [4.814, 4.503, 20.536], [8.734, 9.861, 18.641], [10.063, 4.509, 20.535], [3.559, 8.002, 22.121], [5.944, 9.71, 18.697], [8.084, 8.056, 17.021], [10.067, 8.001, 20.537], [0.886, 9.841, 15.135], [3.556, 1.002, 22.118], [7.334, 1.004, 20.733], [1.922, 6.229, 17.232], [0.973, 9.751, 21.016], [6.224, 6.253, 21.02], [1.782, 9.675, 17.045], [9.686, 8.028, 18.427], [10.06, 1.008, 20.534], [2.088, 4.503, 20.732], [10.1, 9.755, 22.484], [10.098, 2.756, 22.486], [8.408, 4.398, 16.934], [10.101, 6.253, 22.492], [0.71, 9.76, 18.814], [11.306, 1.131, 17.011], [9.864, 1.071, 18.415], [9.854, 4.518, 18.418], [7.338, 4.504, 20.73], [3.628, 9.757, 14.811], [9.954, 1.655, 13.703], [5.506, 7.3, 16.705], [4.81, 1.003, 20.536], [7.66, 6.253, 22.549], [4.85, 9.754, 22.494], [8.697, 6.227, 18.648], [4.87, 0.831, 15.18], [8.805, 1.004, 22.118], [0.702, 4.478, 16.903], [4.85, 6.25, 22.489], [8.81, 8.002, 22.12], [2.093, 8.002, 20.73], [3.556, 4.501, 22.12], [7.657, 2.755, 22.547], [7.34, 8.002, 20.732], [6.22, 2.754, 21.02], [7.659, 9.752, 22.547], [7.289, 9.969, 17.184], [3.413, 9.805, 18.434], [6.221, 9.752, 21.021], [0.716, 2.817, 18.887], [0.719, 6.202, 18.876], [0.971, 2.753, 21.017], [3.002, 7.956, 16.792], [8.808, 4.504, 22.12], [2.085, 1.002, 20.729], [2.005, 2.825, 17.254], [0.973, 6.254, 21.02], [8.386, 1.211, 16.892], [4.45, 7.973, 18.345], [4.815, 8.008, 20.539], [4.847, 2.752, 22.488], [10.515, 10.061, 13.641], [2.913, 8.399, 13.932], [5.331, 6.394, 11.48], [8.29, 4.959, 14.102], [5.007, 7.53, 12.411], [3.18, 4.54, 16.882], [8.106, 2.072, 12.192], [6.009, 4.317, 17.019], [6.605, 1.326, 14.202], [0.158, 3.475, 11.324], [5.921, 1.234, 16.92], [6.009, 2.72, 18.906], [8.48, -0.122, 13.81], [5.92, 7.694, 14.918], [6.354, 8.276, 13.045], [9.964, 8.276, 13.344], [7.318, 2.852, 17.458], [11.041, 7.934, 16.981], [9.836, 1.87, 12.132], [6.177, 9.48, 15.506], [7.301, 9.699, 12.529], [3.416, 2.754, 18.716]]}, "run_times": ["melt and quench of 2 cells with the learned potential PET-MAD, 64 runs (166 atoms): 2,324 to 5,666 s each on 4 vCPUs (AMD EPYC, Intel Xeon).", "r²SCAN relaxation, 128 runs (166 atoms): 115 to 806 s each on 16 vCPUs (AMD EPYC, Intel Xeon).", "HSE06 single point, 4 runs (166 atoms): 637 to 804 s each on 16 vCPUs (AMD EPYC, Intel Xeon)."]}